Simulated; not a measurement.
{"formula": "KZrS2", "space_group": "R-3m", "property": "orbital make-up of the electronic states", "method": {"name": "r²SCAN, with Löwdin's projections of the states", "program": "our DFT code", "known_error": "In our tests on 61 crystals, our DFT code and VASP agreed within 0.05 eV on a centre and 1 point on a share nine times in ten, but another choice of orbitals often changes a share by 10 to 60% of itself, and typically moves a centre by 0.1 eV, or by 0.3 for an early metal's d and 0.7 for a metal's p."}, "notes": ["Our DFT code projects the states on free atoms' orbitals, made orthogonal by Löwdin's method, and our own script averages over energy, so counts and shares are approximate.", "A shell's centre is the mean energy of the middle 80% of its filled states, over all its element's atoms, and its marks are the means around their 10% and 90% points. Its count includes its share of the bonds, so a formally empty shell has one too.", "Energies are from the Fermi level, and states are counted down to −17 eV. A shell may have gaps between its marks, so its centre is a mean and needn't be a level. Weight in a distant band can pull a mark far out, and the centre too.", "Densities of states are of both spins, and are converged to about 5%, except beside narrow peaks and in dips. Those at the Fermi level are averaged over about 0.1 eV, so beside a steep edge they take in its tail.", "The empty d shell of K isn't projected on, though those of Ca, Sr and Ba are. So the other atoms' figures take in part of that weight, and can read up to about a fifth higher than they would beside one of those three.", "The rest of the states lies in shells that aren't named, such as most elements' outer s, or in no orbital, as between the atoms. Most metals' empty p shells aren't projected on, so their neighbours' counts and shares take in part of that weight."], "structure": {"cell": {"a": 3.743, "c": 22.251}, "sites": [["K", "3a", 0, 0, 0], ["Zr", "3b", 0, 0, 0.5], ["S", "6c", 0, 0, 0.2339]], "relaxed_in": "r²SCAN", "starting_structure": "a calculated one from the Materials Project"}, "values": {"filled_shells": {"K 3p": {"electrons_per_atom": 6.0, "centre_eV": -15.58, "lower_mark_eV": -15.9, "upper_mark_eV": -15.0}, "Zr 4d": {"electrons_per_atom": 2.8, "centre_eV": null, "lower_mark_eV": null, "upper_mark_eV": -0.2}, "S 3p": {"electrons_per_atom": 4.8, "centre_eV": -4.48, "lower_mark_eV": -5.7, "upper_mark_eV": -3.3}}, "states_at_the_fermi_level_per_eV_per_atom": 0.41, "mean_states_per_eV_per_atom_in_ranges_from_the_fermi_level": {"−1.5 to 0 eV": 0.17, "−0.3 to 0 eV": 0.37, "0 to 0.3 eV": 0.59, "0 to 1.5 eV": 0.49}, "shares_at_the_fermi_level_percent": {"Zr 4d": 78, "S 3p": 13, "the rest": 9}, "states_at_the_fermi_level_per_eV_per_atom_of_its_element": {"Zr 4d": 1.28, "S 3p": 0.11}}, "ground_state": {"method": "r²SCAN", "program": "our DFT code", "energy_above_hull_meV_per_atom": 2, "magnetic_order": "none"}, "notes_on_the_results": {"notes": ["Part of Zr 4d lies far down, among the s bands, which pull its lower mark down to −10.1 eV, and can pull its centre too, which comes out at −3.91 eV, so neither is given as a value.", "Within 1.5 eV of the Fermi level the density of states, per eV and atom and averaged over about 0.1 eV, is highest (0.65) at +0.20 eV. Unaveraged, it is under 0.002, as in a gap or a very light band, from about −2.48 to −0.93 eV."]}, "run_times": {"this_property": ["Our DFT code, r²SCAN single point with density of states (4 atoms, 11×11×11 k-mesh, 20×20×20 k-mesh for the density of states): 12 s on 16 vCPUs (AMD EPYC)."]}}